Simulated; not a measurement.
{"formula": "Cu6CoO8", "space_group": "Fm-3m", "property": "electric field gradients and quadrupole couplings", "method": {"name": "r²SCAN+U (U = 3 eV on Cu and 2.3 eV on Co)", "program": "dft", "known_error": "In our tests on 74 crystals, none a known magnet or with a U, 83 quadrupole couplings lay typically 10% from the measured ones, but small ones can be far off, and in four salts with nearly degenerate d orbitals Fe's Mössbauer splittings were mostly 1.6 to 3 times too large."}, "notes": ["The gradients are for atoms at rest. Vzz is the tensor's principal value of largest size. A coupling is the size of eQVzz/h, for the isotope's tabulated quadrupole moment Q (Stone, IAEA, INDC(NDS)-0833, 2021).", "The gradients are those of the magnetic state, whose order, uneven filling of the orbitals or slight distortion can give a site a gradient or an asymmetry that the structure's symmetry forbids. Where it makes a site's atoms differ, the largest is given. An NQR line leaves out the hyperfine field of that order, which would split it.", "The remaining notes are on the crystal's structure and ground state.", "r²SCAN+U can choose the wrong magnetic order, or give one to a crystal that really has none."], "caution": "Some of these results are doubtful; see the notes after them.", "structure": {"cell": {"a": 9.028}, "sites": [["Cu", "24d", 0, 0.25, 0.25], ["Co", "4a", 0, 0, 0], ["O", "32f", 0.1403, 0.1403, 0.1403]], "relaxed_in": "r²SCAN+U (U = 3 eV on Cu and 2.3 eV on Co)", "starting_structure": "a calculated one, made by putting other elements into a structure from the Materials Project or the Crystallography Open Database and relaxing it with the learned potential PET-OMat"}, "values": {"sites": {"Cu": {"Vzz_1e21_V_per_m2": -2.4, "asymmetry": 0.52, "Vzz_axis": "along ⟨110⟩", "isotope": "63Cu", "quadrupole_coupling_size_MHz": 12.8, "highest_NQR_line_MHz": 6.67}, "Co": {"Vzz_1e21_V_per_m2": 0.0}, "O": {"Vzz_1e21_V_per_m2": -9.3, "asymmetry": 0.0, "isotope": "17O", "quadrupole_coupling_size_MHz": 5.76, "highest_NQR_line_MHz": 1.73}}}, "ground_state": {"method": "r²SCAN+U", "program": "dft", "energy_above_hull_meV_per_atom": 90, "magnetic_order": "ferrimagnetic", "kind_of_order_is_decided_in_this_method": false}, "notes_on_the_results": {"notes": ["By Löwdin's projections, Cu's d orbitals hold 9.29 electrons, and dxy + dx²−y² − (dxz + dyz)/2 − dz² is −0.56, with z along the axis of Vzz. These counts move charge from anions to cations, so they compare only between sites with like neighbours, and to about 0.03 electron. A positive imbalance makes Vzz more positive, but uneven p orbitals, which aren't counted, often outweigh it.", "At O, a coarser mesh of k-points may change the gradient by up to a quarter, or by 0.04 × 10²¹ V/m² where it is small.", "The remaining notes are on the crystal's structure and ground state.", "The magnetic order is undecided, since the lowest states are too close to rank with confidence.", "The Co ions lie on a symmetry axis and, by a rough count from the net moment, may have their d level partly filled. Uniform strains that split it led to no clearly lower state, but no run started from a Jahn–Teller distortion that alternates from ion to ion. So r²SCAN+U could have missed a gap that needs such a distortion, or an order of the orbitals or charges.", "The electrons with a U may settle in several states, and this is the lowest that a search found in this cell.", "The crystal comes out as a metal with its U, which suits insulators: a U favours moments, and an order of charges or orbitals that would open a gap can be missed."]}, "run_times": {"this_property": ["r²SCAN+U single point with electric field gradients (15 atoms, 1,024 k-points, spin-polarised): 27 s on 16 vCPUs (Intel Xeon).", "r²SCAN+U single point with electric field gradients (15 atoms, 8×8×8 k-mesh, spin-polarised): 78 s on 4 vCPUs (Intel Xeon).", "r²SCAN+U single point (15 atoms, 8×8×8 k-mesh, spin-polarised): 1.7 min on 4 vCPUs (Intel Xeon).", "Together these used 19 vCPU-minutes."]}}